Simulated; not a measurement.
{"formula": "ZrTi2NiPd3As4", "space_group": "Pm", "property": "plasma frequency and Fermi velocity", "method": {"name": "r²SCAN", "program": "The DFT code and BoltzTraP2 26.3.1", "known_error": "In our tests on 28 metals, its plasma frequencies missed the measured ones by 13% in the median and were mostly too high, most of all in the magnets Fe and FeSn, at 1.7 and 2.6 times the measured."}, "notes": ["BoltzTraP2 interpolated the bands from 819 irreducible k-points. The sums over the Fermi surface are at 300 K, without spin–orbit coupling. The plasma frequency is Drude's, unscreened. All electrons are taken to have one mean free path λ, which isn't calculated. Correlations that make electrons heavier are left out."], "caution": "Some of these results are doubtful; see the notes after them.", "values": {"plasma_frequency_eV": 0.87, "rms_fermi_velocity_1e5_m_per_s": 1.62, "resistivity_times_mean_free_path_1e-16_ohm_m2": 114, "lowest_plasma_frequency_eV": 0.59, "highest_plasma_frequency_eV": 1.09, "resistivity_times_mean_free_path_along_best_axis_1e-16_ohm_m2": 69.3, "resistivity_times_mean_free_path_along_worst_axis_1e-16_ohm_m2": 225}, "structure": {"cell": {"a": 6.452, "b": 3.816, "c": 7.431, "beta": 90.46}, "sites": [["Zr", "1a", 0, 0, 0], ["Ti", "1a", 0.493, 0, 0.1383], ["Ti", "1b", 0.9217, 0.5, 0.621], ["Ni", "1a", 0.087, 0, 0.371], ["Pd", "1a", 0.593, 0, 0.7459], ["Pd", "1b", 0.3033, 0.5, 0.8798], ["Pd", "1b", 0.8324, 0.5, 0.2561], ["As", "1a", 0.1959, 0, 0.6689], ["As", "1a", 0.6912, 0, 0.4331], ["As", "1b", 0.2344, 0.5, 0.2237], ["As", "1b", 0.7033, 0.5, 0.9382]], "relaxed_in": "r²SCAN", "starting_structure": "a calculated one from the Open Quantum Materials Database"}, "ground_state": {"method": "r²SCAN", "program": "dft", "energy_above_hull_meV_per_atom": 27, "magnetic_order": "none"}, "notes_on_the_results": {"notes": ["The plasma frequency is 1.09 eV along b, 0.85 at 14° from [101] and 0.59 at 22° from [10−1], with a root mean square of 0.87. On their own k-mesh, these sums have 0.18 states per eV and atom at the Fermi level.", "The resistivity times λ is 69.3 × 10⁻¹⁶ Ω m² along b, 136 at 19° from the normal to the ab plane and 225 at 19° from a, with a harmonic mean of 114.", "In this method it has few carriers, whose number rests on a slight overlap of the bands, so these figures are only rough."]}, "run_times": {"this_property": ["r²SCAN single point with band energies, 5 runs (11 atoms, 240 k-points): from 18 s (bands at 110 k-points) to 39 s (bands at 819 k-points) on 16 vCPUs (AMD EPYC), summing to 2.6 min.", "BoltzTraP2, band interpolation and Boltzmann transport, 3 runs (11 atoms, 4 bands): from 3 s (110 irreducible k-points) to 4 s (819 irreducible k-points) on 4 vCPUs (AMD EPYC), summing to 10 s.", "Together these used 42 vCPU-minutes."]}}